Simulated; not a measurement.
{"formula": "AuC3NH5Cl", "space_group": "P2_1/m", "property": "orbital make-up of the electronic states", "method": {"name": "r²SCAN+rVV10, with Löwdin's projections of the states", "program": "our DFT code", "known_error": "In our tests on 61 crystals, our DFT code and VASP agreed within 0.05 eV on a centre and 1 point on a share nine times in ten, but another choice of orbitals often changes a share by 10 to 60% of itself, and typically moves a centre by 0.1 eV, or by 0.3 for an early metal's d and 0.7 for a metal's p."}, "notes": ["Our DFT code projects the states on free atoms' orbitals, made orthogonal by Löwdin's method, and our own script averages over energy, so counts and shares are approximate.", "A shell's centre is the mean energy of the middle 80% of its filled states, over all its element's atoms, and its marks are the means around their 10% and 90% points. Its count includes its share of the bonds, so a formally empty shell has one too.", "Energies are from the valence-band top, and states are counted down to −12 eV. A shell may have gaps between its marks, so its centre is a mean and needn't be a level. Weight in a distant band can pull a mark far out, and the centre too.", "The shares of the highest filled and the lowest empty state are means over any states that are degenerate with them. Those within 0.3 eV can differ, since a flatter band nearby can outweigh that state.", "The rest of the states lies in shells that aren't named, such as most elements' outer s, or in no orbital, as between the atoms. Most metals' empty p shells aren't projected on, so their neighbours' counts and shares take in part of that weight.", "These states are calculated without spin–orbit coupling, which would split Au 5d.", "The remaining notes are on the crystal's structure and ground state.", "A measured crystal that otherwise matches it is reported with a distortion to a lower symmetry, which the calculated one lacks.", "In a crystal of molecules, the gap in r²SCAN+rVV10 was typically 35 to 45% narrower than by G₀W₀ in our tests.", "With spin–orbit coupling a gap in r²SCAN+rVV10 is usually too narrow, so it needn't be nearer the real one than the gap without."], "caution": "Some of these results are doubtful; see the notes after them.", "values": {"filled_shells": {"N 2p": {"electrons_per_atom": 3.2, "centre_eV": -5.01, "lower_mark_eV": -9.9, "upper_mark_eV": -1.8}, "H 1s": {"electrons_per_atom": 0.7, "centre_eV": -5.42, "lower_mark_eV": -10.8, "upper_mark_eV": -2.8}, "Au 5d": {"electrons_per_atom": 9.5, "centre_eV": -2.38, "lower_mark_eV": -5.0, "upper_mark_eV": -0.9}, "C 2p": {"electrons_per_atom": 2.9, "centre_eV": -5.09, "lower_mark_eV": -8.2, "upper_mark_eV": -2.7}, "Cl 3p": {"electrons_per_atom": 5.6, "centre_eV": -1.91, "lower_mark_eV": -3.5, "upper_mark_eV": -0.7}}, "shares_within_0.3_eV_of_the_valence_band_top_percent": {"Au 5d": 45, "Cl 3p": 21, "C 2p": 4, "the rest": 29}, "shares_within_0.3_eV_of_the_conduction_band_bottom_percent": {"C 2p": 38, "N 2p": 19, "Au 5d": 4, "H 1s": 4, "Cl 3p": 3, "the rest": 33}, "shares_of_the_highest_filled_state_percent": {"Au 5d": 46, "Cl 3p": 20, "C 2p": 4, "the rest": 30}, "shares_of_the_lowest_empty_state_percent": {"C 2p": 39, "N 2p": 20, "H 1s": 4, "Cl 3p": 4, "Au 5d": 3, "the rest": 30}}, "structure": {"cell": {"a": 4.286, "b": 6.142, "c": 9.934, "beta": 96.21}, "sites": [["N", "2e", 0.0395, 0.25, 0.1948], ["H", "2e", 0.0057, 0.25, 0.5311], ["H", "4f", 0.2597, 0.6053, 0.6881], ["H", "4f", 0.2767, 0.1054, 0.4426], ["Au", "2e", 0.3775, 0.25, 0.9381], ["C", "2e", 0.1288, 0.25, 0.4406], ["C", "2e", 0.166, 0.25, 0.0978], ["C", "2e", 0.8902, 0.25, 0.3156], ["Cl", "2e", 0.6204, 0.25, 0.7446]], "relaxed_in": "r²SCAN+rVV10", "starting_structure": "a measured one from the Crystallography Open Database"}, "ground_state": {"method": "r²SCAN+rVV10", "program": "our DFT code", "energy_above_hull_meV_per_atom": 301, "magnetic_order": "none"}, "notes_on_the_results": {"notes": ["What a shell has below the lowest energy that is counted, as in the 2s bands of N, O and F, is left out, so its count can be short. That limit may run through a band here, so the marks and centres of H 1s may depend on it.", "The remaining notes are on the crystal's structure and ground state.", "Its volume ends 8% smaller than in the measured structure from which it began. The calculation leaves out thermal and zero-point expansion.", "The crystal's relaxation began in space group P2_1 with 22 atoms in the primitive cell, and ended within 0.03 Å of the higher symmetry of space group P2_1/m."]}, "run_times": {"this_property": ["Our DFT code, r²SCAN+rVV10 single point with density of states (22 atoms, 72 k-points, 702-point k-mesh for the density of states): 29 s on 16 vCPUs (Intel Xeon)."]}}